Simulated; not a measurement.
{"formula": "Gd3TaO7", "space_group": "P-1", "property": "relaxed structure and formation energy", "method": {"name": "r²SCAN", "program": "dft", "known_error": "On oxides and halides in our tests, it missed measured formation enthalpies by 0.07 eV per atom and volumes by 1% on average. Its competing phases and elements may have used any of our builds. Put on one zero, their energies agreed within 0.13 meV per atom in nine of ten, but about one magnetic run in fifty ended in another state."}, "notes": ["A learned potential took the relaxation's first steps, and DFT finished it. No distortion of lower symmetry was looked for, except any that an order of spins or orbitals brings, so the crystal may be unstable against one.", "The values with spin–orbit coupling rest on a further run, with no atom moved and the spins started along c. All the others leave it out.", "The hull is built from a list of measured and predicted phases of these elements, in the same method. Most of those were relaxed by a learned potential and then loosely by DFT, which in a few left the potential's cell as it was.", "In our tests the cohesive energies of 22 transition metals missed by 0.4 eV per atom on average, and a compound carries its elements' errors in proportion.", "A label such as Gd1 counts that element's sites, in the structure's order.", "The formation energy is relative to ferromagnetic hcp Gd, bcc Ta and O₂ molecules.", "The relaxed crystal is itself among the listed phases, one from the Materials Project.", "In a wide-gap oxide of Ti, V, Nb, Ta, Mo or W, the gap in r²SCAN is typically 0 to 15% below the measured edge of absorption, by our tests.", "r²SCAN can choose the wrong magnetic order, or give one to a crystal that really has none."], "caution": "Some of these results are doubtful; see the notes after them.", "structure": {"cell": {"a": 6.418, "b": 6.523, "c": 7.62, "alpha": 73.16, "beta": 89.85, "gamma": 82.59}, "sites": [["Gd", "2i", 0.2613, 0.4649, 0.383], ["Gd", "2i", 0.2613, 0.4596, 0.8894], ["Gd", "2i", 0.4546, 0.9929, 0.7503], ["Ta", "1a", 0, 0, 0], ["Ta", "1b", 0, 0, 0.5], ["O", "2i", 0.0771, 0.6741, 0.1007], ["O", "2i", 0.0791, 0.6794, 0.5577], ["O", "2i", 0.0796, 0.9667, 0.759], ["O", "2i", 0.2879, 0.0685, 0.0159], ["O", "2i", 0.2886, 0.0693, 0.4504], ["O", "2i", 0.4424, 0.3494, 0.6643], ["O", "2i", 0.4575, 0.3625, 0.1588]], "relaxed_in": "r²SCAN", "before_relaxation": {"source": "a calculated one from the Alexandria database", "space_group": "P-1", "cell": {"a": 6.46, "b": 6.571, "c": 7.678, "alpha": 73.21, "beta": 89.8, "gamma": 82.73}, "sites": [["Gd", "2i", 0.2607, 0.4649, 0.3835], ["Gd", "2i", 0.2627, 0.4566, 0.8907], ["Gd", "2i", 0.4544, 0.9928, 0.7497], ["Ta", "1a", 0, 0, 0], ["Ta", "1b", 0, 0, 0.5], ["O", "2i", 0.0762, 0.6737, 0.1017], ["O", "2i", 0.0787, 0.6797, 0.5557], ["O", "2i", 0.0797, 0.9662, 0.7591], ["O", "2i", 0.2889, 0.0685, 0.0162], ["O", "2i", 0.2893, 0.0699, 0.4501], ["O", "2i", 0.4421, 0.3489, 0.6644], ["O", "2i", 0.4581, 0.3624, 0.159]]}}, "values": {"formation_energy_eV_per_atom": -3.631, "energy_above_hull_meV_per_atom": 0, "cohesive_energy_eV_per_atom": 7.26, "band_gap_eV": 3.84, "gap_is_direct": false, "least_direct_gap_eV": 3.86, "density_g_per_cm3": 8.39, "volume_Å3_per_atom": 13.75, "magnetic_order": "ferrimagnetic", "kind_of_order_is_decided_in_this_method": false, "net_moment_μB_per_formula_unit": 0.0, "formation_energy_with_spin_orbit_eV_per_atom": -3.629, "band_gap_with_spin_orbit_eV": 3.77, "dimensions_of_bonding": 3, "is_polar": false, "nearest_neighbours_Å": {"Ta–O": 1.97, "Gd–O": 2.22}, "neighbours": {"Gd1": "7 O at 2.32 to 2.48 Å", "Gd2": "7 O at 2.24 to 2.70 Å [1 more O at 3.22 Å]", "Gd3": "7 O at 2.22 to 2.43 Å", "Ta1 and Ta2": "6 O at 1.97 to 2.03 Å [TaO₆ octahedron, angles 84 to 96°]", "O1, O2, O4 and O5": "1 Ta at 1.97 to 2.03 Å and 3 Gd at 2.32 to 2.70 Å", "O3": "2 Ta at 1.97 and 1.98 Å (149° apart) and 1 Gd at 2.43 Å", "O6": "4 Gd at 2.22 to 2.36 Å", "O7": "4 Gd at 2.22 to 2.32 Å"}, "shortest_distances_of_other_pairs_Å": {"Gd–Ta": 3.48, "Gd–Gd": 3.58, "Ta–Ta": 3.81}, "lowest_mixture_of_other_formulas": [{"formula": "GdTaO4", "space_group": "P2/c", "share_of_atoms": 0.545, "formation_energy_eV_per_atom": -3.512, "structure_is_from": "the Materials Project"}, {"formula": "Gd2O3", "space_group": "Ia-3", "share_of_atoms": 0.455, "formation_energy_eV_per_atom": -3.722, "structure_is_from": "the Materials Project"}], "energy_above_that_mixture_meV_per_atom": -24}, "notes_on_the_results": {"notes": ["Through their 7 O, Gd1 and Gd2 each share edges with 8 Gd and 1 Ta, and corners with 1 Gd and 2 Ta. Through its 7 O, Gd3 shares edges with 6 Gd and 2 Ta, and corners with 2 Gd and 2 Ta. Through its 6 O, each Ta shares edges with 4 Gd, and corners with 6 Gd and 2 Ta (Ta–O–Ta 149°).", "Another structure of this formula, one from the Materials Project in space group C222_1, lies 1 meV per atom below the crystal, which counts as a tie, and has nearly the same volume.", "The magnetic order is undecided, since the lowest states are too close to rank with confidence. Its opposed Gd moments are equal, as in an antiferromagnet, and it counts as ferrimagnetic only because no symmetry relates their sites.", "The gap depends on the order: in r²SCAN and on the same k-points, another state, with a net moment of 7.0 μB per formula unit, has a gap that is 0.06 eV narrower.", "The band gap is indirect, from Γ to the zone-boundary point k = (0.5, 0, 0). Both edges of the gap belong to the spin of the negative moments. The least direct gap within one spin lies at Γ. Here k is in the reciprocal axes of the conventional cell."]}, "run_times": {"relaxation_and_ground_state": ["The learned potential PET-OMat, first guess at the structure, which DFT may not use (22 atoms): 12 s on 4 vCPUs (AMD EPYC).", "r²SCAN single point, 52 runs (spin-polarised): from 7 s (22 atoms, 36 k-points, light settings) to 58 s (22 atoms, 144 k-points) on 16 vCPUs (AMD EPYC), summing to 16 min.", "r²SCAN relaxation (22 atoms, 36 k-points, spin-polarised, 6 steps): 21 s on 16 vCPUs (AMD EPYC).", "r²SCAN single point with band energies, 3 runs (22 atoms, spin-polarised): from 19 s (3×3×3 k-mesh, bands at 15 k-points) to 1.7 min (144 k-points, bands at 146 k-points) on 16 vCPUs (AMD EPYC), summing to 3.2 min.", "r²SCAN+SOC single point with band energies (22 atoms, 3×3×3 k-mesh, bands at 15 k-points): 6.4 min on 16 vCPUs (AMD EPYC).", "Together these used 6.9 vCPU-hours."]}}